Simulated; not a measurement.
{"formula": "Ge(SO4)2", "space_group": "R3", "property": "band gap under pressure", "method": {"name": "r²SCAN, from cells of slightly less and more volume with the shape and atoms relaxed, at 0 K", "program": "dft", "known_error": "In our tests of r²SCAN on nine mostly stiff crystals without moments, the gap's dE/d ln V was on average 1.0 eV from the measured one and its dE/dP 7 meV per GPa, though a soft crystal's error per GPa can be many times that."}, "notes": ["The remaining notes are on the crystal's structure and ground state.", "The gap in r²SCAN is typically 20 to 30% too narrow, by our tests."], "values": {"gap_slope_with_pressure_meV_per_GPa": 138, "gap_slope_with_log_volume_eV": -9.14, "least_direct_gap_slope_with_log_volume_eV": -9.2, "hydrostatic_bulk_modulus_GPa": 66.1}, "structure": {"cell": {"a": 7.937, "c": 21.949}, "sites": [["Ge", "3a", 0, 0, 0], ["Ge", "3a", 0, 0, 0.2032], ["Ge", "3a", 0, 0, 0.4934], ["S", "9b", 0.0089, 0.2853, 0.1001], ["S", "9b", 0.0434, 0.6689, 0.2652], ["O", "9b", 0.03, 0.1953, 0.4372], ["O", "9b", 0.0438, 0.8257, 0.5406], ["O", "9b", 0.0696, 0.2168, 0.1552], ["O", "9b", 0.0796, 0.5247, 0.4298], ["O", "9b", 0.0885, 0.2293, 0.0456], ["O", "9b", 0.1736, 0.7309, 0.9149], ["O", "9b", 0.1884, 0.7701, 0.3095], ["O", "9b", 0.197, 0.7471, 0.6156]], "relaxed_in": "r²SCAN", "starting_structure": "a guess, made by putting other elements into another crystal's structure, and relaxing or resizing it with learned potentials"}, "ground_state": {"method": "r²SCAN", "program": "dft", "energy_above_hull_meV_per_atom": 24, "band_gap_eV": 3.78, "magnetic_order": "none"}, "notes_on_the_results": {"notes": ["With 2% less and more volume (steps of 0.02 in ln V), and the shape and atoms relaxed, the pressure changes by +1.37 and −1.27 GPa, which is a bulk modulus of 66.1 GPa. Each 1% of volume changes a by 0.39% and c by 0.22%.", "The r²SCAN gap changes by +179 meV when squeezed and by −186 meV when stretched, so dE/d ln V is −9.14 eV and dE/dP is 138.3 meV per GPa.", "The least direct gap changes by +180 meV when squeezed and by −187 meV when stretched, so its dE/d ln V is −9.20 eV and its dE/dP is 139.1 meV per GPa.", "The remaining notes are on the crystal's structure and ground state.", "The crystal lies 24 meV per atom above another structure of this formula, one from our own calculations in space group P-3, whose strongest bonds, judged by their lengths, form layers."]}, "run_times": {"this_property": ["r²SCAN relaxation in a fixed cell, 5 runs (33 atoms, 100 k-points): from 20 s (2 steps) to 54 s (7 steps) on 16 vCPUs, summing to 3.0 min.", "r²SCAN single point with band energies, 3 runs (33 atoms, bands at 15 k-points): from 9 s (3×3×3 k-mesh) to 11 s (25 k-points) on 16 vCPUs (AMD EPYC), summing to 30 s.", "Together these used 57 vCPU-minutes."]}}